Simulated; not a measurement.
{"formula": "La3PrZr4O14", "space_group": "R-3m", "property": "refractive index and optical absorption", "method": {"name": "r²SCAN by independent particles, moved to HSE06's gap, without excitons, local fields, phonons or spin–orbit coupling", "program": "our DFT code", "known_error": "We have no test with 4f electrons held in the core, and in our tests on 54 other crystals with direct gaps over 1.2 eV, it missed the refractive index measured below the gap by 3% on average."}, "notes": ["The 4f electrons of Pr are held in the core, so every transition from or to them is missing, and the real crystal can absorb light below these onsets. r²SCAN misplaces the f levels of La, so the transitions from or to them are unreliable.", "The remaining notes are on the crystal's structure and ground state.", "Pr is calculated as trivalent, with its 4f electrons held in the core, so their moment and levels are left out. Its PAW file is pslibrary's, regenerated with an added f projector that was set by agreement with VASP.", "Pr's filled 4f level can really lie above the anions' bands, and narrow the gap greatly.", "The gap in r²SCAN is usually too narrow, unless a real 4f level lies inside it."], "values": {"refractive_index_at_long_wavelengths": 2.03, "electronic_permittivity": 4.12, "refractive_index_at_589_nm": 2.07, "birefringence_at_long_wavelengths": 0.0, "birefringence_at_589_nm": 0.0, "abbe_number": 40, "onset_of_direct_absorption_at_1_per_μm_eV": 5.9, "onset_above_band_gap_eV": 0.39, "onset_of_direct_absorption_at_10_per_μm_eV": 6.39, "direct_absorption_at_589_nm_per_μm": 0, "efficiency_of_an_ideal_solar_cell_0.5_μm_thick_by_direct_absorption_percent": 0.0}, "structure": {"cell": {"a": 7.633, "c": 18.729}, "sites": [["La", "9d", 0.5, 0, 0.5], ["Pr", "3a", 0, 0, 0], ["Zr", "3b", 0, 0, 0.5], ["Zr", "9e", 0.5, 0, 0], ["O", "6c", 0, 0, 0.1248], ["O", "18h", 0.1378, 0.8622, 0.4438], ["O", "18h", 0.1385, 0.8615, 0.6937]], "relaxed_in": "r²SCAN", "starting_structure": "a guess, made by putting other elements into another crystal's structure, and relaxing or resizing it with learned potentials"}, "ground_state": {"method": "r²SCAN", "program": "our DFT code", "energy_above_hull_meV_per_atom": 0, "magnetic_order_without_4f_moments": "none"}, "notes_on_the_results": {"notes": ["Every transition is moved up by 1.05 eV, which makes the least direct gap 5.54 eV, as in HSE06. The band gap in HSE06 is 5.51 eV, and without phonons nothing is absorbed between the two.", "The transition across r²SCAN's least direct gap, at Γ, is weak: its Kane energy 2|p|²/m is 0.08 eV, as a mean over polarisations (0.09 across c and 0.08 along c). That is summed over the 3 transitions within about 0.03 eV of the lowest. The first transition at that point whose mean Kane energy is 1 eV or more lies 0.84 eV higher.", "Direct absorption that is under 1 per μm, but can still matter in a thick piece, begins at the least direct gap of 5.54 eV.", "Some polarisation reaches 1 per μm at 5.77 eV, and at 5.91 eV all of them do, a spread of 0.14 eV. By axis, it is first reached at 5.91 eV across c and 5.77 eV along c.", "Up to 13 eV, the mean ε₂, smoothed by 0.1 eV, has peaks of 7.2 at 7.3 eV, 6.7 at 9.8 eV and 5.0 at 11.4 eV.", "The onsets share the error of HSE06's gap. In our tests on crystals other than halides to which it gave 4 to 6 eV, HSE06 missed 14 measured band gaps by 0.4 eV on average, nearly always too narrow, and 28 edges of absorption by as much, either way."]}, "run_times": {"this_property": ["Our DFT code, HSE06 single point with band energies (22 atoms, 16 k-points, bands at 2 k-points): 51 s on 16 vCPUs (Intel Xeon).", "Our DFT code, r²SCAN single point with independent-particle optics (22 atoms, 4×4×4 k-mesh, 216 bands, k·p interpolation between the k-points): 2.4 min on 4 vCPUs (Intel Xeon).", "Our DFT code, r²SCAN single point with independent-particle optics (22 atoms, 4×4×4 k-mesh, 1 k-point for the optics, 100 empty bands): 35 s on 4 vCPUs (Intel Xeon).", "Together these used 25 vCPU-minutes."]}}